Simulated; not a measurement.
{"formula": "SrZrF6", "space_group": "Cmme", "property": "point defect", "of": {"defect": "Al on Zr's site"}, "method": {"name": "HSE06 supercell at one k-point, with the atoms held where r²SCAN left them after a search in PBEsol, and corrected for its size", "program": "VASP 6.6.1, with our DFT code for the band gap and the permittivities, and pydefect 0.10.1 for the correction"}, "notes": ["Charges from +3 to −1 were calculated, in a supercell of 96 atoms whose images lie 10.7 Å apart. There, at one mean-value k-point, away from Γ, VASP relaxed 19 defect structures with PBEsol, and then, with r²SCAN, the best at each charge that the defect held. A relaxation stops, often at its first step in the second functional, once it is predicted to gain under 4 meV more in the first or 8 meV in the second, and that gain is counted. One that runs out of steps may have up to 50 meV left. The size correction (after Kumagai and Oba) uses a static permittivity of 8.4 to 14.4 by axis.", "Each charge's spin was chosen at a k-point that splits degenerate levels, and in PBEsol unless another came close there, so a higher one may be the true one. Only the nearest neighbours are listed, so longer bonds may be left out.", "The remaining notes are on the crystal's structure and ground state.", "The gap of a halide in r²SCAN is typically 25 to 35% too narrow, by our tests."], "caution": "Some of these results are doubtful; see the notes after them.", "values": {"host_band_gap_eV": 8.72, "stable_charges": null, "transition_levels": [{"charges": "+1/0", "above_valence_band_eV": null, "below_conduction_band_eV": null}, {"charges": "0/-1", "above_valence_band_eV": 1.88, "below_conduction_band_eV": 6.84}]}, "structure": {"cell": {"a": 7.55, "b": 10.946, "c": 5.332}, "sites": [["Sr", "4g", 0, 0.25, 0.4531], ["Zr", "4a", 0.25, 0, 0], ["F", "8m", 0, 0.0764, 0.1543], ["F", "16o", 0.1888, 0.1281, 0.7385]], "relaxed_in": "r²SCAN", "starting_structure": "a calculated one from the Materials Project"}, "ground_state": {"method": "r²SCAN", "program": "our DFT code", "energy_above_hull_meV_per_atom": 0, "magnetic_order": "none"}, "notes_on_the_results": {"notes": ["VASP then ran HSE06 on four of the defect's structures and on the perfect cell, with the atoms held. Those are the states that were stable in r²SCAN or might become so, and the hybrid hasn't tested any other charge. The valence-band top is the perfect cell's highest level, moved by r²SCAN's step from its k-point to the true top, and the gap of 8.7 eV is HSE06's by our DFT code.", "The study in r²SCAN has these doubts. At a charge of +1, but for the move of the valence-band top to HSE06's, holes are bound hardly more deeply than in the perfect crystal, if at all, and may lie on the host. So that charge isn't counted. Whether a charge more positive than 0 is stable isn't known, since that turns on an energy that this method can't give. The hybrid ran only on its structures, so a level beside a charge of +1 isn't settled here either.", "As the Fermi level rises through the gap, the defect's charge seems to go from +1 to 0, then −1. (+1/0) isn't settled, and came out 0.99 eV above the valence-band top and 7.73 eV below the conduction-band bottom. (0/−1) lies 1.88 eV above the valence-band top and 6.84 eV below the conduction-band bottom.", "Counting from the valence-band top, the study from r²SCAN's energies, in the same gap, has (+1/0) at 1.21 eV; (0/−1) at 2.05 eV. Not all of that study's levels are settled.", "At a charge of −1, it has 6 F at 1.80 to 2.00 Å, where Zr had 8 F at 2.03 to 2.22 Å (of which 2 F are now 2.85 Å away), and lies 0.4 Å off the site. At a charge of 0, with one unpaired electron and 90% of the atoms' spin on two F, it has 6 F at 1.77 to 1.91 Å, where Zr had 8 F at 2.03 to 2.22 Å (of which 2 F are now 2.89 to 3.03 Å away), and lies 0.5 Å off the site, and one F atom has moved 0.8 Å towards the defect's site. At a charge of +1, with two unpaired electrons and 89% of the atoms' spin on four F, it has 6 F at 1.77 to 1.88 Å, where Zr had 8 F at 2.03 to 2.22 Å (of which 2 F are now 2.77 to 3.02 Å away), and lies 0.5 Å off the site, and 2 F atoms have moved 0.7 to 0.9 Å off their sites.", "At a charge of +2, HSE06 leaves a force of 1.0 eV/Å, net of any in the perfect cell, on an atom of a localised state that misses being stable by 0.26 eV, so that state might gain up to some tenths of an eV by relaxing.", "HSE06 often makes so wide a gap too narrow, by a few tenths of an eV or, in the widest, by over 2 eV, so levels may lie further from one edge or both than is given, and one just inside the true gap may be missed."], "on_the_method": {"known_error": "Only two deep acceptors' levels were checked, which were 0.06 and 0.13 eV deeper than measured."}}, "run_times": {"this_property": ["Our DFT code, r²SCAN single point (16 atoms, 54 k-points): 13 s on 4 vCPUs (Intel Xeon).", "Our DFT code, HSE06 single point with band energies (16 atoms, 36 k-points, bands at 1 k-point): 53 s on 16 vCPUs (Intel Xeon).", "Our DFT code, r²SCAN single point with band energies (16 atoms, 90 k-points, bands at 4 k-points): 15 s on 4 vCPUs (Intel Xeon).", "Our DFT code, r²SCAN DFPT Γ-point phonons, permittivity and Born charges with their ground state (16 atoms, 54 k-points, further k-points of its own for the field's response): 24 s on 16 vCPUs (AMD EPYC).", "pydefect, finite-size charge corrections, 22 runs: 2 to 3 s each on 4 vCPUs, summing to 49 s.", "Its runs, timed or not, include those on the perfect crystal, and the semilocal search for the defect's structures."]}}